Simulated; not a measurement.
{"about": "The threshold displacement energy is the least kinetic energy that one atom of a crystal has to be given for a defect to be left behind. It decides which ions and electrons damage the crystal in plasma etching, ion implantation and electron microscopy, and it depends strongly on the direction of the kick.", "case": "Si, bonded to 4 N, in Si3N4 (β-Si₃N₄ structure), kicked in one direction (about 3° off the line of one of its bonds, away from that neighbour, 68° from pointing at a bonded neighbour)", "series": ["Displacing Si, bonded to 4 N, in Si3N4 (β-Si₃N₄ structure), as the kick's direction (indexed in hexagonal axes) changes", "Displacing an atom A, bonded to 4 X, in crystals A3X4 of the β-Si₃N₄ structure, with the kick's direction fixed (about 3° off the line of one of its bonds, away from that neighbour, 68° from pointing at a bonded neighbour), as the crystal changes"], "method": "Born–Oppenheimer molecular dynamics in r²SCAN, in VASP (plane waves to 400 eV, the PAW files Si_GW, N_GW_new, the Γ point alone, no spin, and Gaussian smearing of 0.1 eV), in a cell of 182 atoms at the lattice constants of r²SCAN. One atom of the relaxed crystal is given the kick, and our own velocity Verlet integrator moves the atoms on VASP's forces. Friction on the half of the atoms that lie farthest from the kick stands in for the rest of the crystal. A trajectory ends once every atom is back on a site of its own element, though not necessarily its first one, or once the damage has stopped changing. What is left is then relaxed, and counts as damage if an atom is still out of place and the cell lies over 0.5 eV above the perfect one. The kick is raised in strides of 20%, or more while no atom gets far, and the first stride that leaves damage is halved. Where an atom first went over 1.8 bonds and came back, at under two thirds of the threshold, the kicks 9.5% on either side are tried too.", "limits": "The nuclei are classical and start at rest, with no thermal or zero-point motion, which would blur the threshold. The electrons stay in their lowest state without spin, so excited states and doping play no part. The cell as a whole is neutral, though a vacancy and an interstitial in it can take opposite charges. Damage counts as lasting if it's still there at the end, however small the barrier to its healing, so much of it may not survive at room temperature. A stronger kick doesn't always leave more damage, and a narrow window of damage can be missed between the kicks that were tried, or below them.", "tests_of_the_method": "The cell's size, the friction and the rules for ending a trajectory were tested without DFT, on 180 thresholds in eight classical models of Si, diamond, SiC, GaN, CdTe, quartz and MgO, against longer runs in cells of about 4,000 atoms with no friction, and with the damage relaxed in both. Of the thresholds for any damage, 60% were the same and 86% within 20%, but 8% differed by over a factor of 1.5, and those for a vacancy and an interstitial did about as well. In the same models a search in steps of 9.5% found a lower window of damage in a tenth of the cases, a median 30% lower. The PAW files' errors at short range are from two free atoms' energy in r²SCAN, in VASP at 400 eV, less that with all electrons, in PySCF. Of 24 relaxed vacancy–interstitial pairs that were drawn at random (in Al2O3, AlN, GaAs, Ge, MgO, Si3N4, SiC, SiGe, SiO2), and run for 0.5 ps at about 250 K, 24 lasted. ", "lab_check": "In crystals of this sort these thresholds haven't been checked against measurements. In oxides, the same method's least thresholds for O came out 60% and 72% under two measured ones.", "crystal_in_r²SCAN": {"name": "Si3N4 (β-Si₃N₄ structure)", "axes_in_which_directions_are_indexed_Å": {"a": [7.602, 0.0, 0.0], "b": [-3.801, 6.584, 0.0], "c": [0.0, 0.0, 2.905]}, "volume_per_atom_Å³": 10.39, "masses_Da": {"Si": 28.08, "N": 14.01}, "shortest_distance_between_the_supercell's_images_Å": 13.2, "the_struck_atom's_bonds_Å": {"N": [1.73, 1.73, 1.74, 1.74]}, "the_struck_atom's_Bader_charge": 3.08, "mean_Bader_charges": {"Si": 3.08, "N": -2.31}}, "direction": {"name": "about 3° off the line of one of its bonds, away from that neighbour, 68° from pointing at a bonded neighbour", "unit_vector": [-0.913, 0.405, 0.05], "atoms_near_its_line": [{"element": "N", "ahead_Å": 0.51, "aside_Å": 1.66}, {"element": "N", "ahead_Å": 0.53, "aside_Å": 1.65}, {"element": "N", "ahead_Å": 0.65, "aside_Å": 1.61}, {"element": "Si", "ahead_Å": 4.38, "aside_Å": 1.55}, {"element": "N", "ahead_Å": 4.81, "aside_Å": 1.38}]}, "threshold_displacement_energy_in_r²SCAN": {"for_any_lasting_damage": {"eV": 37.4, "between_eV": [35.7, 39.1]}, "for_a_vacancy_and_an_interstitial": {"eV": 37.4, "between_eV": [35.7, 39.1]}, "about": "Each is the middle of the two kicks that it lies between. The second needs an empty site: one that is left over when as many sites as possible are each given an atom of their own, within 0.8 of their shortest bond, or 0.65 for an atom of another element that has a nearer site. The second is usually sought up to three times the first, or 153 eV. The first also counts switched bonds and swapped atoms, if they cost over 0.5 eV. Either counts damage among any of the crystal's elements, and not only the struck one."}, "kicks_tried_in_r²SCAN": [{"kick_eV": 11.9, "outcome": "no damage: the crystal healed", "farthest_move_of_the_struck_atom_Å": 2.06, "most_kinetic_energy_of_another_atom_eV": 2.4, "fs": 130, "steps": 52, "drift_in_energy_as_percent_of_the_kick": 1.8}, {"kick_eV": 14.3, "outcome": "no damage: the crystal healed", "farthest_move_of_the_struck_atom_Å": 2.3, "most_kinetic_energy_of_another_atom_eV": 2.5, "fs": 131, "steps": 56, "drift_in_energy_as_percent_of_the_kick": 1.8}, {"kick_eV": 17.2, "outcome": "no damage: the crystal healed", "farthest_move_of_the_struck_atom_Å": 2.64, "most_kinetic_energy_of_another_atom_eV": 3.4, "fs": 132, "steps": 63, "drift_in_energy_as_percent_of_the_kick": 1.3}, {"kick_eV": 18.8, "outcome": "no damage: the crystal healed", "farthest_move_of_the_struck_atom_Å": 2.87, "most_kinetic_energy_of_another_atom_eV": 4.5, "fs": 153, "steps": 80, "drift_in_energy_as_percent_of_the_kick": -0.6}, {"kick_eV": 20.6, "outcome": "no damage: the crystal healed", "farthest_move_of_the_struck_atom_Å": 3.22, "most_kinetic_energy_of_another_atom_eV": 5.7, "fs": 166, "steps": 86, "drift_in_energy_as_percent_of_the_kick": 1.4}, {"kick_eV": 22.6, "outcome": "no damage: the crystal healed", "farthest_move_of_the_struck_atom_Å": 3.55, "most_kinetic_energy_of_another_atom_eV": 6.6, "fs": 181, "steps": 100, "drift_in_energy_as_percent_of_the_kick": -1.0}, {"kick_eV": 24.8, "outcome": "no damage: the crystal healed", "farthest_move_of_the_struck_atom_Å": 3.8, "most_kinetic_energy_of_another_atom_eV": 6.4, "fs": 188, "steps": 104, "drift_in_energy_as_percent_of_the_kick": 0.7}, {"kick_eV": 29.7, "outcome": "no damage: the crystal healed", "farthest_move_of_the_struck_atom_Å": 4.17, "most_kinetic_energy_of_another_atom_eV": 4.8, "fs": 210, "steps": 114, "drift_in_energy_as_percent_of_the_kick": 0.6}, {"kick_eV": 35.7, "outcome": "no damage: the crystal healed as it was relaxed", "farthest_move_of_the_struck_atom_Å": 4.7, "most_kinetic_energy_of_another_atom_eV": 1.4, "fs": 428, "steps": 157, "drift_in_energy_as_percent_of_the_kick": 0.9}, {"kick_eV": 39.1, "outcome": "damage (empty sites: 1 Si; atoms between sites or sharing one: 3 Si)", "farthest_move_of_the_struck_atom_Å": 6.02, "most_kinetic_energy_of_another_atom_eV": 1.8, "stored_energy_eV": 17.71, "fs": 241, "steps": 110, "drift_in_energy_as_percent_of_the_kick": 0.5}, {"kick_eV": 42.8, "outcome": "damage (empty sites: 1 Si; atoms between sites or sharing one: 3 Si)", "farthest_move_of_the_struck_atom_Å": 6.06, "most_kinetic_energy_of_another_atom_eV": 2.3, "stored_energy_eV": 17.71, "fs": 238, "steps": 118, "drift_in_energy_as_percent_of_the_kick": 0.5}], "course_of_the_weakest_damaging_kick_in_r²SCAN": {"kick_eV": 39.1, "columns": ["fs", "the struck atom's distance from its site, Å", "its kinetic energy, eV", "the cell's potential energy, eV"], "rows": [[3.43, 0.56, 36.43, 2.67], [4.82, 0.77, 35.11, 3.9], [7.68, 1.21, 32.88, 5.82], [11.39, 1.75, 29.64, 8.51], [16.1, 2.4, 25.04, 12.54], [24.9, 3.46, 17.08, 19.19], [37.49, 4.47, 3.84, 27.41], [56.47, 5.02, 0.51, 30.57], [82.12, 5.26, 0.31, 30.21], [124.63, 5.29, 0.39, 27.38], [185.0, 5.75, 0.19, 26.41]], "highest_potential_energy": {"eV": 31.49, "as_percent_of_the_kick": 81, "fs": 73.2, "the_struck_atom's_distance_from_its_site_Å": 5.21}, "most_kinetic_energy_of_another_atom": {"element": "Si", "eV": 1.81, "fs": 40.8}, "closest_approaches_Å": {"N–N": 2.36, "N–Si": 1.45, "Si–Si": 1.97}, "error_of_the_PAW_files_for_two_free_atoms_that_close_as_percent_of_the_kick": {"N–Si": 0.1}}, "what_it_leaves_in_r²SCAN": {"kick_eV": 39.1, "the_struck_atom_ends": "between sites, 5.8 Å from its start", "empty_sites": [{"element": "Si", "from_the_struck_atom's_site_Å": 0.0}], "atoms_out_of_place": 3, "those_atoms": [{"atom": "the struck Si (number 0)", "moved_Å": 5.8, "nearest_site": "N", "from_that_site_Å": 1.87, "from_the_nearest_empty_site_or_its_periodic_image_Å": 5.8, "neighbours_Å": [["N", 1.75], ["N", 1.76], ["N", 1.89], ["N", 2.08], ["N", 2.11], ["N", 2.21], ["Si", 2.34], ["Si", 2.56]]}, {"atom": "another Si (number 15)", "moved_Å": 0.98, "nearest_site": "Si", "from_that_site_Å": 0.98, "from_the_nearest_empty_site_or_its_periodic_image_Å": 6.09, "neighbours_Å": [["N", 1.66], ["N", 1.72], ["N", 1.74], ["N", 1.84], ["Si", 2.54], ["Si", 2.56]]}, {"atom": "another Si (number 29)", "moved_Å": 0.97, "nearest_site": "Si", "from_that_site_Å": 0.97, "from_the_nearest_empty_site_or_its_periodic_image_Å": 6.09, "neighbours_Å": [["N", 1.66], ["N", 1.72], ["N", 1.74], ["N", 1.86], ["Si", 2.53], ["Si", 2.57]]}], "atoms_that_took_a_like_atom's_site": 0, "stored_energy_eV": 17.71, "stored_as_percent_of_the_kick": 45}, "energies_by_method": {"about": "Single points in VASP, without spin, on the r²SCAN structures from the kick of 39.1 eV, each less the perfect cell's energy in the same method. They show how far the methods agree on the energies behind the threshold, and aren't thresholds themselves.", "potential_energy_of_its_highest_frame": {"r²SCAN": {"eV": 31.49}, "PBEsol": {"eV": 29.71, "percent_over_r²SCAN": -5.6}, "RPBE": {"eV": 30.21, "percent_over_r²SCAN": -4.1}, "HSE06": {"eV": 31.68, "percent_over_r²SCAN": 0.6}, "with_other_settings": {"r²SCAN on four k-points": {"eV": 31.49, "percent_over_r²SCAN": 0.0}, "r²SCAN at 900 eV, with the PAW files Si_GW, N_h_GW": {"eV": 31.51, "percent_over_r²SCAN": 0.1}}, "the_methods_agree_on_its_sign": true}, "energy_stored_in_the_relaxed_damage": {"r²SCAN": {"eV": 17.71}, "PBEsol": {"eV": 16.49, "percent_over_r²SCAN": -6.9}, "RPBE": {"eV": 16.84, "percent_over_r²SCAN": -4.9}, "HSE06": {"eV": 17.64, "percent_over_r²SCAN": -0.4}, "with_other_settings": {"r²SCAN on four k-points": {"eV": 17.72, "percent_over_r²SCAN": 0.0}, "r²SCAN at 900 eV, with the PAW files Si_GW, N_h_GW": {"eV": 17.74, "percent_over_r²SCAN": 0.2}}, "the_methods_agree_on_its_sign": true}, "spin": "In r²SCAN, a start from parallel moments on the atoms around the damage finds no lower state with spin."}, "projectiles_from_r²SCAN's_threshold_for_any_damage": {"about": "The least energy with which each could hand a free atom of this element 37.4 eV, in one head-on collision. These aren't a real ion's thresholds: it loses energy on its way in and pushes on several atoms at once, but in a compound can hand on more by way of another element's atom.", "ions_eV": {"H": 280.0, "He": 85.6, "B": 46.6, "F": 38.8, "Ar": 38.6, "As": 47.1, "Xe": 64.4}, "electron_keV": 355.0}, "repeats": [{"method": "RPBE in place of r²SCAN, at its own lattice constants", "about": "Its search began at the main one's two deciding kicks, and has the same steps of 9.5%, so a smaller change may not show. Even two runs of one kick with the same settings can end differently, as tiny differences grow, so a change needn't come from what was altered.", "threshold_for_any_lasting_damage_eV": 34.2, "percent_over_the_main_one": -9, "kicks_that_left_no_damage_eV": [29.7, 32.6], "kicks_that_left_damage_eV": [35.7, 39.1]}], "structures": {"about": "Lengths are in Å, positions are Cartesian, and atoms are counted from 0.", "primitive_cell": {"symbols": ["Si", "Si", "Si", "Si", "Si", "Si", "N", "N", "N", "N", "N", "N", "N", "N"], "cell": [[7.6021, 0.0, 0.0], [-3.8011, 6.5836, 0.0], [0.0, 0.0, 2.9051]], "positions": [[-1.592, 5.0628, 2.1788], [5.3931, 1.5208, 0.7263], [3.5885, 3.9102, 0.7263], [0.2125, 2.6735, 2.1788], [1.3795, 5.431, 2.1788], [2.4215, 1.1527, 0.7263], [0.0, 4.3891, 2.1788], [3.8011, 2.1945, 0.7263], [2.3935, 0.2036, 2.1788], [1.4075, 6.38, 0.7263], [-2.428, 4.6126, 0.7263], [6.229, 1.9711, 2.1788], [2.7806, 4.409, 2.1788], [1.0204, 2.1746, 0.7263]]}, "struck_atom_of_the_primitive_cell": 0, "supercell_in_primitive_vectors": [[2, 1, 0], [1, -1, 1], [1, 0, -4]], "struck_atom_of_the_supercell": {"number": 0, "starts_at": [-1.592, 5.063, 2.179]}, "supercell_after_the_kick_of_39.1_eV": {"symbols": ["Si", "Si", "Si", "Si", "Si", "Si", "N", "N", "N", "N", "N", "N", "N", "N", "Si", "Si", "Si", "Si", "Si", "Si", "N", "N", "N", "N", "N", "N", "N", "N", "Si", "Si", "Si", "Si", "Si", "Si", "N", "N", "N", "N", "N", "N", "N", "N", "Si", "Si", "Si", "Si", "Si", "Si", "N", "N", "N", "N", "N", "N", "N", "N", "Si", "Si", "Si", "Si", "Si", "Si", "N", "N", "N", "N", "N", "N", "N", "N", "Si", "Si", "Si", "Si", "Si", "Si", "N", "N", "N", "N", "N", "N", "N", "N", "Si", "Si", "Si", "Si", "Si", "Si", "N", "N", "N", "N", "N", "N", "N", "N", "Si", "Si", "Si", "Si", "Si", "Si", "N", "N", "N", "N", "N", "N", "N", "N", "Si", "Si", "Si", "Si", "Si", "Si", "N", "N", "N", "N", "N", "N", "N", "N", "Si", "Si", "Si", "Si", "Si", "Si", "N", "N", "N", "N", "N", "N", "N", "N", "Si", "Si", "Si", "Si", "Si", "Si", "N", "N", "N", "N", "N", "N", "N", "N", "Si", "Si", "Si", "Si", "Si", "Si", "N", "N", "N", "N", "N", "N", "N", "N", "Si", "Si", "Si", "Si", "Si", "Si", "N", "N", "N", "N", "N", "N", "N", "N"], "cell": [[11.4032, 6.5836, 0.0], [11.4032, -6.5836, 2.9051], [7.6021, 0.0, -11.6204]], "positions": [[-6.94, 7.31, 2.17], [5.39, 1.52, 0.73], [3.59, 3.93, 0.71], [0.16, 2.73, 2.15], [1.26, 5.44, 2.16], [2.4, 1.17, 0.7], [0.11, 4.33, 2.21], [3.8, 2.21, 0.78], [2.42, 0.2, 2.15], [1.43, 6.38, 0.69], [-2.4, 4.36, 0.56], [6.28, 2.07, 2.13], [2.87, 4.52, 2.16], [1.01, 2.13, 0.71], [5.97, 5.03, -6.6], [13.1, 2.49, -8.09], [11.05, 3.98, -8.0], [7.77, 2.69, -6.55], [8.87, 5.49, -6.55], [9.93, 1.14, -8.07], [7.6, 4.38, -6.47], [11.41, 2.18, -7.89], [10.24, 0.24, -6.53], [9.02, 6.4, -7.99], [5.18, 4.35, -7.83], [13.78, 2.11, -6.53], [10.37, 4.51, -6.54], [8.61, 2.13, -7.97], [5.99, 5.07, -3.64], [13.09, 2.48, -4.98], [11.04, 3.97, -5.1], [7.78, 2.68, -3.62], [8.92, 5.47, -3.63], [9.95, 1.15, -5.01], [7.59, 4.39, -3.62], [11.41, 2.19, -5.18], [10.01, 0.21, -3.61], [9.0, 6.4, -5.08], [5.16, 4.63, -5.06], [13.88, 2.08, -3.58], [10.37, 4.44, -3.63], [8.62, 2.18, -5.09], [6.02, 5.04, -0.77], [13.0, 1.52, -2.18], [11.19, 3.93, -2.16], [7.82, 2.67, -0.73], [8.98, 5.44, -0.72], [10.03, 1.17, -2.16], [7.61, 4.37, -0.74], [11.41, 2.22, -2.25], [10.03, 0.21, -0.74], [8.99, 6.38, -2.18], [5.17, 4.59, -2.19], [13.84, 1.98, -0.74], [10.38, 4.41, -0.73], [8.63, 2.18, -2.19], [6.07, 5.03, 2.09], [13.01, 1.51, 0.72], [11.19, 3.9, 0.73], [7.93, 2.7, 2.14], [9.02, 5.47, 2.18], [10.06, 1.12, 0.74], [7.65, 4.4, 2.18], [11.42, 2.19, 0.69], [10.02, 0.19, 2.18], [9.01, 6.38, 0.72], [5.21, 4.57, 0.69], [13.82, 1.99, 2.17], [10.4, 4.41, 2.18], [8.66, 2.17, 0.69], [13.7, 5.01, -6.53], [20.58, 1.5, -8.01], [18.8, 3.89, -7.99], [15.58, 2.64, -6.53], [16.63, 5.45, -6.53], [17.66, 1.08, -7.94], [15.25, 4.35, -6.52], [19.02, 2.21, -8.05], [17.63, 0.28, -6.53], [16.61, 6.37, -7.97], [12.87, 4.31, -8.0], [21.38, 1.94, -6.54], [17.99, 4.4, -6.53], [16.25, 2.18, -8.02], [13.67, 5.07, -3.55], [20.57, 1.52, -5.07], [18.79, 3.9, -5.07], [15.52, 2.7, -3.58], [16.62, 5.46, -3.61], [17.66, 1.09, -5.13], [15.24, 4.41, -3.61], [19.01, 2.22, -5.02], [17.63, 0.19, -3.62], [16.59, 6.38, -5.07], [12.85, 4.33, -5.05], [21.42, 1.99, -3.63], [17.99, 4.42, -3.61], [16.25, 2.18, -5.04], [13.62, 5.07, -0.7], [20.6, 1.55, -2.17], [18.79, 3.91, -2.15], [15.43, 2.67, -0.7], [16.6, 5.43, -0.68], [17.66, 1.13, -2.18], [15.21, 4.39, -0.71], [19.01, 2.21, -2.15], [17.62, 0.21, -0.71], [16.61, 6.38, -2.15], [12.78, 4.62, -2.16], [21.43, 1.97, -0.72], [17.98, 4.42, -0.7], [16.26, 2.18, -2.14], [13.61, 5.05, 2.18], [20.6, 1.54, 0.74], [18.81, 3.95, 0.78], [15.41, 2.66, 2.19], [16.56, 5.44, 2.25], [17.64, 1.16, 0.74], [15.19, 4.39, 2.2], [19.01, 2.22, 0.75], [17.58, 0.17, 2.16], [16.61, 6.39, 0.78], [12.77, 4.63, 0.73], [21.46, 1.9, 2.17], [17.92, 4.4, 2.21], [16.22, 2.17, 0.74], [21.25, 4.97, -6.53], [28.2, 1.55, -7.99], [26.49, 3.85, -8.01], [22.98, 2.54, -6.54], [24.27, 5.12, -6.53], [25.21, 1.1, -7.99], [22.79, 4.24, -6.53], [26.57, 2.1, -7.98], [25.11, 0.13, -6.52], [24.1, 6.3, -7.82], [20.36, 4.69, -7.97], [29.06, 1.87, -6.53], [25.65, 4.23, -6.53], [23.79, 2.09, -7.99], [21.2, 5.05, -3.62], [28.19, 1.55, -5.09], [26.47, 3.84, -5.05], [23.0, 2.68, -3.64], [24.16, 5.45, -3.7], [25.19, 1.1, -5.08], [22.78, 4.4, -3.66], [26.56, 2.09, -5.04], [25.08, 0.11, -3.62], [24.1, 6.31, -5.25], [20.36, 4.69, -5.1], [29.06, 1.9, -3.61], [25.51, 4.39, -3.66], [23.78, 2.09, -5.07], [21.21, 5.07, -0.73], [28.18, 1.52, -2.18], [26.39, 3.93, -2.23], [23.01, 2.68, -0.73], [24.19, 5.43, -0.76], [25.2, 1.15, -2.19], [22.81, 4.4, -0.78], [26.58, 2.18, -2.2], [25.15, 0.18, -0.75], [24.22, 6.4, -2.23], [20.37, 4.64, -2.19], [29.03, 1.95, -0.73], [25.58, 4.4, -0.75], [23.81, 2.16, -2.19], [21.21, 5.02, 2.24], [28.19, 1.52, 0.73], [26.38, 3.91, 0.7], [23.01, 2.67, 2.18], [24.17, 5.42, 2.16], [25.21, 1.16, 0.72], [22.83, 4.37, 2.1], [26.6, 2.18, 0.71], [25.22, 0.2, 2.16], [24.24, 6.38, 0.7], [20.38, 4.65, 0.69], [29.04, 1.96, 2.18], [25.6, 4.41, 2.16], [23.83, 2.17, 0.71]]}}, "run_times": ["r²SCAN relaxation of the crystal's own cell in VASP (14 atoms): 129 s on 16 vCPUs (Intel Xeon).", "r²SCAN relaxation in VASP (182 atoms): 429 s on 32 vCPUs (AMD EPYC).", "a leg of a r²SCAN trajectory in VASP, 23 runs (182 atoms): 749 to 3,760 s each on 32 vCPUs (AMD EPYC, Intel Xeon).", "r²SCAN relaxation after a trajectory, in VASP, 3 runs (182 atoms): 676 to 1,408 s each on 32 vCPUs (AMD EPYC).", "single points in VASP (r²SCAN, PBEsol, RPBE), 3 runs (182 atoms): 268 to 2,126 s each on 32 vCPUs (AMD EPYC, Intel Xeon).", "single point in VASP (r²SCAN), 7 runs (182 atoms): 270 to 568 s each on 32 vCPUs (AMD EPYC, Intel Xeon).", "single points in VASP (r²SCAN, HSE06), 3 runs (182 atoms): 1,217 to 1,542 s each on 32 vCPUs (AMD EPYC).", "r²SCAN single point in VASP, with Bader's charges by critic2 (182 atoms): 214 s on 32 vCPUs (AMD EPYC).", "RPBE relaxation of the crystal's own cell in VASP (14 atoms): 169 s on 16 vCPUs (AMD EPYC).", "RPBE relaxation in VASP (182 atoms): 281 s on 32 vCPUs (AMD EPYC).", "a leg of a RPBE trajectory in VASP, 8 runs (182 atoms): 140 to 3,778 s each on 32 vCPUs (AMD EPYC, Intel Xeon).", "RPBE relaxation after a trajectory, in VASP, 2 runs (182 atoms): 345 to 348 s each on 32 vCPUs (AMD EPYC, Intel Xeon)."]}